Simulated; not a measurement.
{"formula": "BaMo3Te3", "space_group": "P6_3/m", "property": "optical response and colour of a metal", "method": {"name": "r²SCAN+rVV10", "program": "dft", "known_error": "In our tests on 21 metals, its reflectance near 633 nm missed the measured one by 4 percentage points in the median, but by 19 to 28 in copper, TiN and AuAl₂, and in an earlier test by 38 in VN."}, "notes": ["The spectrum is that of independent particles, without local fields or spin–orbit coupling. The free electrons' damping isn't calculated, but taken as 0.1 eV. The transitions between bands are smeared by 0.1 eV, and their lifetimes, which would smooth peaks and dips, are left out.", "A reflectance is a flat surface's at normal incidence, and the colour is that of its mirror reflection in daylight. They and ε are means over polarisations. The film is free-standing and has that mean ε, and the sunlight is AM1.5G. The sphere is far smaller than the wavelength, and a value for a range is a mean over photon energy.", "The lowest plasmon is taken as the first energy at which ε₁ rises through zero with an ε₂ under 2, or under 5 if that zero is sharp. The strongest peak of energy loss can lie far higher."], "caution": "Some of these results are doubtful; see the notes after them.", "structure": {"cell": {"a": 9.567, "c": 4.581}, "sites": [["Ba", "2c", "1/3", "2/3", 0.25], ["Mo", "6h", 0.032, 0.1728, 0.25], ["Te", "6h", 0.374, 0.3077, 0.25]], "relaxed_in": "r²SCAN+rVV10", "starting_structure": "a calculated one from the Open Quantum Materials Database"}, "values": {"unscreened_plasma_energy_of_free_electrons_eV": 2.43, "least_unscreened_plasma_energy_over_polarisations_eV": 0.82, "polarisation_of_plasmon_and_onset": "along c", "lowest_plasmon_eV": 1.12, "interband_onset_eV": null, "width_of_clear_window_above_plasmon_eV": 0.0, "reflectance_percent": {"450 nm": 43, "550 nm": 41, "633 nm": 39, "650 nm": 39}, "permittivity_at_633_nm": {"ε1": 16, "ε2": 7.9}, "interband_ε2": {"0.5 eV": 10, "0.75 eV": 5.6, "1 eV": 4.5, "1.25 eV": 2.7, "1.5 eV": 4.1, "2 eV": 8.1, "3 eV": 15, "5 eV": 13}, "colour_CIELAB": {"L*": 70, "a*": -1, "b*": -2, "C*": 3}, "sunlight_absorbed_by_an_opaque_piece_percent": 61, "daylight_through_a_10_nm_film_percent": 32, "width_of_hyperbolic_range_eV": 0.21, "absorption_of_a_small_sphere_in_water_um2_per_um3": {"400 to 700 nm": 7.0, "700 to 1350 nm": 3.8}, "mean_interband_ε2_from_800_to_2500_nm": 4.8}, "ground_state": {"method": "r²SCAN+rVV10", "program": "dft", "energy_above_hull_meV_per_atom": 52, "magnetic_order": "none"}, "notes_on_the_results": {"notes": ["The free electrons' plasma energy is 2.43 eV (0.8 across c and 4.0 along c). The plasmon is given for light polarised along c, where the crystal conducts best. With the transitions between bands, the lowest plasmon lies at 1.12 eV, where that polarisation's ε₁ rises through zero and ε₂, with the free electrons' part, is 3.8. With such a loss a zero counts only if its width is under a fifth of its energy, and this one's width is 0.19 eV, which depends on the assumed damping. By axis, the lowest plasmons are: none under 8 eV (a zero at 5.01 eV is too damped) across c and 1.12 eV along c.", "Up to 8 eV, the mean ε₂ of the transitions between bands has local peaks of 17 at 3.7 eV and 14 at 4.7 eV. For light polarised along c, the ε₂ of the transitions between bands is already over 1 at 0.3 eV, the lowest energy that is looked at, so no onset is given. It is over 1 at the plasmon, so no clear window, in which it would stay under 1, opens there.", "At 633 nm, depending on the polarisation, it reflects 40% across c and 37% along c, a contrast of 3 points.", "Between 0.5 and 5 eV, a small sphere of it in water absorbs with its most prominent peak at 1.07 eV, where its cross-section for each volume is 8.5 μm² per μm³ and ε is −2.1 + 4.8i for the polarisation that absorbs most. By 5 eV that cross-section has risen further, to 40. The sphere's plasmon needs ε₁ near −3.5 and a small ε₂.", "From 0.62 eV to 0.83 eV the crystal is hyperbolic: ε₁ is negative for one polarisation and positive for another, and in both larger in size than ε₂. The loss matters least at 0.70 eV, where ε is 9.6 + 5.5i across c and −19 + 11i along c. Its lower end is set by the positive ε₁, and just beyond it ε is 7.2 + 7.6i across c. Its upper end is set by the negative ε₁, and just beyond it ε is −9.3 + 9.4i along c.", "Its free electrons move almost only along one direction. Such a metal often opens a gap by a Peierls distortion, which needs a larger cell or less symmetry than the relaxation allows."]}, "run_times": {"this_property": ["r²SCAN+rVV10 single point with independent-particle optics (14 atoms, 250 k-points, 140 empty bands): 2.2 h on 16 vCPUs (AMD EPYC)."]}}